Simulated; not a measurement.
{"formula": "LaCu3Te3", "space_group": "R-3", "property": "electronic permittivity and Born charges", "method": {"name": "HSE06 perturbation theory, with the ions held, on the structure from r²SCAN+rVV10", "program": "dft", "known_error": "In our tests of HSE06 on 19 crystals without moments, the electronic permittivity was typically 2% from the measured one, and at worst 35% too low."}, "notes": ["The indices and the reflectance, at normal incidence, hold well below the gap and above the vibrations, and the polarisability is by Clausius and Mossotti's relation. A single permittivity is a mean over directions, and the single index and the reflectance follow from the mean electronic permittivity. The principal indices are listed lowest first, and the birefringence is their spread.", "Tensors have x along a and y in the plane of a and b, and a Born tensor is that of the atom at its site's listed position, with a row for each direction of the field.", "The structure's stability wasn't tested in HSE06.", "The values leave out spin–orbit coupling.", "The remaining notes are on the crystal's structure and ground state.", "r²SCAN+rVV10 puts Cu's and Ag's filled d levels too high, so such a compound's gap is typically 0.6 to 1.1 eV too narrow, and can close.", "With spin–orbit coupling a gap in r²SCAN+rVV10 is usually too narrow, so it needn't be nearer the real one than the gap without."], "caution": "Some of these results are doubtful; see the notes after them.", "structure": {"cell": {"a": 7.476, "c": 21.628}, "sites": [["La", "6c", 0, 0, 0.166], ["Cu", "18f", 0.0087, 0.3623, 0.6241], ["Te", "18f", 0.0025, 0.3155, 0.4128]], "relaxed_in": "r²SCAN+rVV10", "starting_structure": "a calculated one from the Alexandria database"}, "values": {"electronic_permittivity": 10.2, "refractive_index": 3.2, "principal_refractive_indices": [3.144, 3.144, 3.308], "birefringence": 0.164, "reflectance_below_the_gap": 0.274, "electronic_polarisability_Å3_per_formula_unit": 31.4, "electronic_permittivity_tensor": [[9.88, 0, 0], [0, 9.88, 0], [0, 0, 10.9]], "born_charges_e": [{"site": "La", "mean": 4.49, "tensor": [[3.97, 0.01, 0], [-0.01, 3.97, 0], [0, 0, 5.53]]}, {"site": "Cu", "mean": 0.83, "tensor": [[0.88, 0.09, 0.03], [0.07, 0.81, 0.06], [-0.05, 0.14, 0.8]]}, {"site": "Te", "mean": -2.33, "tensor": [[-2.49, -0.45, 0.23], [-0.43, -1.85, -0.46], [0.37, -0.68, -2.64]]}]}, "ground_state": {"method": "r²SCAN+rVV10", "program": "dft", "energy_above_hull_meV_per_atom": 74, "magnetic_order": "none"}, "notes_on_the_results": {"notes": ["Those differ slightly, which adds to the error of any difference between the runs, and can by itself fail a check.", "The field's first k-mesh was too coarse, so HSE06's response is from a finer one.", "Where the gap without exact exchange is narrow or closed, as it is here, HSE06's electronic permittivity can be far off."]}, "run_times": {"this_property": ["HSE06 single point (14 atoms, 25 k-points): 41 s on 16 vCPUs (Intel Xeon).", "HSE06 DFPT permittivity and Born charges with their ground state (14 atoms, 25 k-points): 20 min on 32 vCPUs (Intel Xeon).", "r²SCAN DFPT permittivity and Born charges with their ground state (14 atoms, 25 k-points): 3.0 min on 16 vCPUs (Intel Xeon).", "r²SCAN DFPT permittivity and Born charges with their ground state (14 atoms, 81 k-points, 576-point k-mesh for the density and further k-points of its own for the field's response): 3.7 min on 16 vCPUs (Intel Xeon).", "HSE06 DFPT permittivity and Born charges with their ground state (14 atoms, 100 k-points, further k-points of its own for the field's response): 7.5 min on 32 vCPUs (Intel Xeon).", "Together these used 17 vCPU-hours."]}}